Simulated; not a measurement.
{"formula": "Cu2CdSiSe2S2", "space_group": "C2", "property": "refractive index and optical absorption", "method": {"name": "r²SCAN by independent particles, moved to HSE06's gap, without excitons, local fields, phonons or spin–orbit coupling", "program": "dft", "known_error": "In our tests on 54 crystals with direct gaps over 1.2 eV, it missed the refractive index measured below the gap by 3% on average, while Abbe numbers were about a quarter too high, and absorption near the edge was often only half the measured."}, "notes": ["The onsets share the error of HSE06's gap. In our tests on 80 compounds of Cu or Ag, HSE06 missed the measured gap by 0.35 eV on average, and was usually too narrow.", "The remaining notes are on the crystal's structure and ground state.", "r²SCAN puts Cu's and Ag's filled d levels too high, so such a compound's gap is typically 0.6 to 1.1 eV too narrow, and can close."], "caution": "Some of these results are doubtful; see the notes after them.", "structure": {"cell": {"a": 11.878, "b": 5.59, "c": 5.598, "beta": 117.18}, "sites": [["Cu", "4c", 0.2503, 0, 0.2791], ["Cd", "2a", 0, 0.497, 0], ["Si", "2b", 0, 0.018, 0.5], ["Se", "4c", 0.1342, 0.7866, 0.8547], ["S", "4c", 0.1269, 0.2277, 0.4059]], "relaxed_in": "r²SCAN", "starting_structure": "a calculated one from the Open Quantum Materials Database"}, "values": {"refractive_index_at_long_wavelengths": 2.62, "electronic_permittivity": 6.85, "refractive_index_at_589_nm": 2.89, "refractive_index_at_589_nm_by_polarisation": {"at 15° from c": 2.84, "along b": 2.86, "at 42° from a": 2.95}, "birefringence_at_long_wavelengths": 0.054, "birefringence_at_589_nm": 0.105, "abbe_number": null, "onset_of_direct_absorption_at_1_per_μm_eV": 1.94, "onset_above_band_gap_eV": 0.07, "onset_of_direct_absorption_at_10_per_μm_eV": 3.11, "direct_absorption_at_589_nm_per_μm": 2.6, "efficiency_of_an_ideal_solar_cell_0.5_μm_thick_by_direct_absorption_percent": 22.8}, "ground_state": {"method": "r²SCAN", "program": "dft", "energy_above_hull_meV_per_atom": 12, "magnetic_order": "none"}, "notes_on_the_results": {"notes": ["Every transition is moved up by 0.80 eV, which makes the least direct gap 1.87 eV, as in HSE06. That is also its band gap.", "The transition across r²SCAN's least direct gap, at Γ, is allowed: its Kane energy 2|p|²/m is 2.4 eV, as a mean over polarisations. That is summed over the 2 transitions within about 0.03 eV of the lowest. Another strong transition lies only 0.12 eV higher, and isn't counted.", "Some polarisation reaches 1 per μm at 1.90 eV, and at 2.01 eV all of them do, a spread of 0.11 eV.", "Up to 9 eV, the mean ε₂, smoothed, has peaks of 8.8 at 4.7 eV, 8.3 at 6.4 eV and 8.0 at 7.3 eV.", "Light of 589 nm lies above the direct gap, so the index there is the real part of a complex one, which we haven't tested and which can change fast with the wavelength. The mean index rises by 0.0648 from 656 to 486 nm, for an Abbe number of 29.1, which doesn't count, since the crystal absorbs at or near those wavelengths.", "Sunlight (AM1.5G) offers 17.8 mA/cm² above the band gap of 1.87 eV, of which a film 500 nm thick on a mirror, with no reflection at its front, absorbs 15.8. With only the radiative loss of a perfect absorber with that gap, a film's efficiency would be 22.8%."]}, "run_times": {"this_property": ["HSE06 single point with band energies (8 atoms, 5×5×5 k-mesh, bands at 2 k-points): 3.6 min on 16 vCPUs (Intel Xeon).", "r²SCAN single point with independent-particle optics, 2 runs (8 atoms, 120 k-points): 17 s (1 k-point for the optics, 12 empty bands) and 4.2 min (33 empty bands) on 4 vCPUs (AMD EPYC).", "Together these used 76 vCPU-minutes."]}}